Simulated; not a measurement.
{"molecule": "GeI2", "what": "The cross section and rate for the ionisation of diiodogermylene by electrons, with its polarisability, in the gas", "formula": "GeI2", "about": "Each species is calculated as one molecule in vacuum, in its lowest form found. Molecules are chosen to fill series, and some have never been made.", "series": ["The ions of MI2, in the gas", "The ions of GeIX, in the gas", "The ions of GeX2, in the gas", "The ions of GeHₙI2, in the gas", "The ions of GeH₂₋ₙIₙ, in the gas", "The ions of GeMeₙI2, in the gas", "The ions of GeMe₂₋ₙIₙ, in the gas", "The ions of GeFₙI2, in the gas", "The ions of GeF₂₋ₙIₙ, in the gas", "The ions of GeClₙI2, in the gas", "The ions of GeCl₂₋ₙIₙ, in the gas", "The ions of GeBrₙI2, in the gas", "The ions of GeBr₂₋ₙIₙ, in the gas", "The ions of GeIₙ, in the gas"], "method": {"structure": "The lowest form found of the neutral, a singlet, from starts that the learned potential OrbMol-v2 proposed. It was relaxed in ωB97X-D3(BJ), in PySCF.", "cross_section": "The binary-encounter-Bethe (BEB) model of Kim and Rudd (Phys. Rev. A 50, 3954), a formula with no fitted constant, on the binding and kinetic energies of Hartree–Fock orbitals from PySCF 2.15.1. Those are in def2-TZVP. The level with the largest share (92%) of the orbital that ωB97X-D3(BJ)'s ion lacks is moved to ωB97M-V's vertical ionisation energy, as is any that lies above that, and the others keep Hartree–Fock's energies, which are often too deep. The rates depend strongly on those levels, so they're rougher than the peak. It's the total over all the ions that a collision gives, but leaves out excitation followed by autoionisation. Orbitals of like energies are listed together. Atoms beyond Ne have that basis uncontracted, and SBKJC core potentials, after Huo and Kim (Chem. Phys. Lett. 319, 576). Ionisation from those cores is left out.", "on_G₀W₀'s_levels": "The same sum, on ωB97X-D3(BJ)'s orbitals in that basis, with their binding energies from PySCF's G₀W₀ (density-fitted, by analytic continuation), and with no level moved. Each estimates a band of the photoelectron spectrum, without spin–orbit coupling, though beyond about 20 eV a real band often breaks up into satellites. Levels that DFT puts deeper than 40 eV only keep DFT's energies, and are marked so. A level's make-up is Löwdin's, in the free atoms' orbitals.", "dipole_and_polarisability": "ωB97M-V without its VV10 term, in PySCF, with all electrons in x2c-TZVPPall and diffuse functions. The polarisability is the electronic part alone, from the dipole in small static fields."}, "checks_against_measurements": ["On 13 measured peak cross sections of main-group molecules (etchants, CO2 and halides of Si, Ga, Ge and Sn), BEB on Hartree–Fock's levels is off by a mean of 1.54 Å² (20.6%), and it misses the limits that were set beforehand (20% in values, 50% in their differences, and 85% of those with the right sign). Its mean signed error is -9.8%, and its largest is 3.71 Å². Its differences between related molecules are 38% off, and 10 of the 11 that are clearly not zero have the right sign. On those 13, BEB on G₀W₀'s levels is off by 22.7%, and misses the limits too. On 7 more (alcohols, oxides of nitrogen and C2H2), which are too few to judge, the two are off by 12.5% and 20.6%, or 16.1% and 19.5% with a rough value for SiMe4.", "The rates, and the cross sections away from the peak, aren't checked.", "On 240 measured photoelectron bands up to 20 eV, of 50 small closed-shell molecules with no metal (matched in order), G₀W₀ is off by a mean of 0.24 eV (1.6%) and at most 1.0 eV, which passes the limit of 3% that was set beforehand. On 58 measured first bands of closed shells, many with heavy atoms, G₀W₀ is off by a mean of 0.15 eV (1.3%) and at most 0.5 eV, which passes the limit of 3% that was set beforehand. Radicals' aren't checked.", "On 16 measured polarisabilities (of hydrides, halides, three metallocenes and OsO4), ωB97M-V is off by a mean of 0.31 Å³ (3.6%), which passes the limit of 6% that was set beforehand, as do its trends. It had no case like this one, so this counts as unchecked."], "vertical_ionisation_energy_eV": {"ωB97M-V": 8.99, "PBE0-D3(BJ)": 8.87, "r²SCAN-D4": 8.82, "B2GP-PLYP-D3(BJ)": 8.89, "CCSD(T)": 8.96}, "Hartree–Fock_orbitals_[binding_eV,kinetic_eV,electrons]": [[9.3, 13.6, 2, "moved to the ionisation energy"], [9.7, 14.2, 2], [10.2, 13.0, 2], [11.0, 11.4, 2], [11.5, 11.3, 2], [12.1, 13.1, 2], [17.5, 10.4, 2], [24.1, 10.4, 2], [25.1, 8.7, 2]], "BEB_cross_section_Å²": {"10 eV": 0.321, "12 eV": 1.89, "15 eV": 4.94, "20 eV": 8.65, "30 eV": 12.6, "50 eV": 14.4, "70 eV": 14.0, "100 eV": 12.6, "200 eV": 9.0, "500 eV": 4.86, "1000 eV": 2.85}, "its_peak": {"eV": 52, "Å²": 14.4}, "BEB_rate_coefficient_for_Maxwellian_electrons_m³_per_s": {"kT = 2 eV": {"value": 9e-16, "with_the_methods'_highest_and_lowest_ionisation_energies": [9e-16, 9.4e-16]}, "kT = 3 eV": {"value": 6.2e-15, "with_the_methods'_highest_and_lowest_ionisation_energies": [6.2e-15, 6.4e-15]}, "kT = 5 eV": {"value": 3.3e-14, "with_the_methods'_highest_and_lowest_ionisation_energies": [3.3e-14, 3.4e-14]}, "kT = 10 eV": {"value": 1.4e-13, "with_the_methods'_highest_and_lowest_ionisation_energies": [1.4e-13, 1.4e-13]}}, "on_G₀W₀'s_levels": {"G₀W₀_levels_[binding_eV,kinetic_eV,electrons,make-up]": [[9.3, 14.2, 4, "82% I 5p"], [9.8, 13.2, 2, "99% I 5p"], [10.6, 11.5, 2, "84% I 5p"], [11.0, 11.4, 2, "75% I 5p"], [11.6, 13.1, 2, "73% I 5p, 22% Ge 4p"], [16.1, 10.6, 2, "56% Ge 4s, 26% I 5p"], [20.9, 10.6, 2, "90% I 5s"], [21.8, 8.8, 2, "76% I 5s"]], "BEB_cross_section_Å²": {"10 eV": 0.369, "12 eV": 2.26, "15 eV": 5.47, "20 eV": 9.39, "30 eV": 13.6, "50 eV": 15.5, "70 eV": 14.9, "100 eV": 13.4, "200 eV": 9.52, "500 eV": 5.12, "1000 eV": 3.0}, "its_peak": {"eV": 50, "Å²": 15.5}, "BEB_rate_coefficient_for_Maxwellian_electrons_m³_per_s": {"kT = 2 eV": 1e-15, "kT = 3 eV": 6.9e-15, "kT = 5 eV": 3.6e-14, "kT = 10 eV": 1.5e-13}, "agreement": "Its first level, at 9.24 eV, is within 1% of ωB97M-V's vertical ionisation energy without its spin–orbit shift. Its peak is 7% above that on Hartree–Fock's levels, and its rate at kT = 3 eV is 11% above theirs."}, "in_ωB97M-V": {"dipole_moment_D": 1.63, "mean_polarisability_Å³": 16.0}, "atoms_in_ωB97X-D3(BJ)_Å": "Ge 0.000 0.000 0.000; I -2.291 -0.953 0.411; I 0.955 -1.760 -1.522", "run_times": ["ωB97X-D3(BJ) relaxations of a neutral species, with its vibrations, and its single points in four functionals and with spin–orbit coupling, and its ions at that structure, its Hartree–Fock orbitals and its dipole in small fields, in PySCF (3 atoms): 348 s on 4 vCPUs (AMD EPYC).", "ωB97X-D3(BJ) single points of a neutral and its cation, with the neutral's Hartree–Fock orbitals and G0W0 levels, in PySCF (3 atoms): 45 s on 4 vCPUs (Intel Xeon)."]}